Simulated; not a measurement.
{"formula": "HfNb2C3", "space_group": "P-3m1", "property": "Raman spectrum", "method": {"name": "harmonic modes at Γ, from force constants by perturbation theory in r²SCAN", "program": "The DFT code, with our own scripts for the modes and their symmetries", "known_error": "In our tests on 8 metals, half of 23 measured Raman lines were met within 2.1%, but three were 13 to 15% off."}, "notes": ["Only a few kinds of bond are examined in naming a mode's motion, so it may also stretch others.", "The lines' areas aren't calculated.", "The k-points can move a metal's low modes far: in our tests a denser mesh raised one by half in one metal, and made a large imaginary one real in another.", "The values leave out spin–orbit coupling."], "caution": "Some of these results are doubtful; see the notes after them.", "values": {"lines_allowed_by_symmetry": 4, "strongest_line_cm-1": null, "strongest_line_percent_of_area": null, "strongest_line_efficiency_1e-9_per_cm_per_sr": null, "total_efficiency_1e-9_per_cm_per_sr": null, "lines": [{"frequency_cm-1": 130, "symmetry": "Eg", "kinetic_energy_and_motion": "Nb 100%"}, {"frequency_cm-1": 214, "symmetry": "A1g", "kinetic_energy_and_motion": "Nb 100%"}, {"frequency_cm-1": 538, "symmetry": "Eg", "kinetic_energy_and_motion": "C 100%"}, {"frequency_cm-1": 630, "symmetry": "A1g", "kinetic_energy_and_motion": "C 100%; stretches Hf–C and Nb–C"}], "optical_modes_by_where_symmetry_allows_them": {"Raman": "2A1g + 2Eg", "infrared": "3A2u + 3Eu"}}, "structure": {"cell": {"a": 3.206, "c": 7.841}, "sites": [["Hf", "1a", 0, 0, 0], ["Nb", "2d", "1/3", "2/3", 0.3399], ["C", "1b", 0, 0, 0.5], ["C", "2d", "1/3", "2/3", 0.828]], "relaxed_in": "r²SCAN", "starting_structure": "a calculated one from the Open Quantum Materials Database"}, "ground_state": {"method": "r²SCAN", "program": "dft", "energy_above_hull_meV_per_atom": 0, "magnetic_order": "none"}, "notes_on_the_results": {"notes": ["In r²SCAN the crystal has no gap, so any laser would be in resonance.", "A separate calculation of its harmonic spectrum, by frozen waves, found no imaginary mode at its own wavevectors."]}, "run_times": {"this_property": ["r²SCAN DFPT Γ-point phonons with their ground state (6 atoms, 1,125 k-points): 4.4 min on 16 vCPUs (Intel Xeon)."]}}